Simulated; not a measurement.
{"formula": "Ag5AuF6", "space_group": "C2/m", "property": "relaxed structure and formation energy", "method": {"name": "r²SCAN", "program": "dft", "known_error": "On oxides and halides in our tests, it missed measured formation enthalpies by 0.07 eV per atom and volumes by 1% on average. Its competing phases and elements may have used any of our builds. Put on one zero, their energies agreed within 0.13 meV per atom in nine of ten, but about one magnetic run in fifty ended in another state."}, "notes": ["A learned potential took the relaxation's first steps, and DFT finished it. No distortion of lower symmetry was looked for, except any that an order of spins or orbitals brings, so the crystal may be unstable against one.", "The values with spin–orbit coupling rest on a further run, with no atom moved. All the others leave it out.", "The hull is built from a list of measured and predicted phases of these elements, in the same method. Most of those were relaxed by a learned potential and then loosely by DFT, which in a few left the potential's cell as it was.", "In our tests the cohesive energies of 22 transition metals missed by 0.4 eV per atom on average, and a compound carries its elements' errors in proportion.", "A label such as Ag1 counts that element's sites, in the structure's order.", "The formation energy is relative to fcc Ag, fcc Au and F₂ molecules.", "Our list of phases has no other structure of this formula, so none was compared.", "r²SCAN puts Cu's and Ag's filled d levels too high, so such a compound's gap is typically 1 to 2 eV too narrow, and can close."], "caution": "Some of these results are doubtful; see the notes after them.", "structure": {"cell": {"a": 6.181, "b": 10.077, "c": 5.788, "beta": 95.71}, "sites": [["Ag", "2a", 0, 0, 0], ["Ag", "4g", 0, 0.3627, 0], ["Ag", "4h", 0, 0.2139, 0.5], ["Au", "2d", 0, 0.5, 0.5], ["F", "4i", 0.2139, 0, 0.6352], ["F", "8j", 0.1969, 0.1761, 0.194]], "relaxed_in": "r²SCAN", "before_relaxation": {"source": "a calculated one from the Alexandria database", "space_group": "C2/m", "cell": {"a": 6.329, "b": 10.103, "c": 6.093, "beta": 90.9}, "sites": [["Ag", "2a", 0, 0, 0], ["Ag", "4g", 0, 0.3593, 0], ["Ag", "4h", 0, 0.2124, 0.5], ["Au", "2d", 0, 0.5, 0.5], ["F", "4i", 0.2109, 0, 0.6393], ["F", "8j", 0.1934, 0.1724, 0.1926]]}}, "values": {"formation_energy_eV_per_atom": -1.072, "energy_above_hull_meV_per_atom": 44, "cohesive_energy_eV_per_atom": 2.99, "band_gap_eV": 0.69, "gap_is_direct": false, "least_direct_gap_eV": 0.93, "density_g_per_cm3": 7.87, "volume_Å3_per_atom": 14.95, "magnetic_order": "none", "formation_energy_with_spin_orbit_eV_per_atom": -1.067, "band_gap_with_spin_orbit_eV": 0.7, "least_direct_gap_with_spin_orbit_eV": 0.93, "dimensions_of_bonding": 3, "is_polar": false, "nearest_neighbours_Å": {"Au–F": 2.0, "Ag–F": 2.28}, "neighbours": {"Ag1": "6 F (4 at 2.37 and 2 at 2.60 Å) [AgF₆ octahedron, angles 83 to 97°]", "Ag2": "4 F (2 at 2.31 and 2 at 2.45 Å) and 1 Ag at 2.77 Å [AgF₄, all to one side, with angles of 73, 80, 92 and 161°]", "Ag3": "6 F (2 at 2.28, 2 at 2.61 and 2 at 2.69 Å, the nearest two 161° apart), 1 Au at 2.88 Å and 4 Ag (2 at 3.17 and 2 at 3.26 Å)", "Au": "2 F at 2.00 Å (180° apart) and 2 Ag at 2.88 Å", "F1": "1 Au at 2.00 Å and 3 Ag (1 at 2.60 and 2 at 2.61 Å)", "F2": "5 Ag at 2.28 to 2.69 Å"}, "lowest_mixture_of_other_formulas": [{"formula": "AgF", "space_group": "P6_3/mmc", "share_of_atoms": 0.778, "formation_energy_eV_per_atom": -1.159, "structure_is_from": "our own calculations"}, {"formula": "AgAuF4", "space_group": "I4/mcm", "share_of_atoms": 0.167, "formation_energy_eV_per_atom": -1.29, "structure_is_from": "the Materials Project"}, {"formula": "Au", "share_of_atoms": 0.056}], "energy_above_that_mixture_meV_per_atom": 44}, "notes_on_the_results": {"notes": ["With a gap as narrow as this crystal's, r²SCAN can put the wrong valley lowest, as it does in Ge.", "Through its 6 F, Ag1 shares edges with 6 Ag, and corners with 8 Ag (Ag–F–Ag 93 to 156°). Through its 4 F, Ag2 shares edges with 5 Ag, and corners with 6 Ag (Ag–F–Ag 93 to 158°). Through its 6 F, Ag3 shares edges with 7 Ag, and corners with 6 Ag (Ag–F–Ag 106 to 158°). That count leaves out Au.", "The AgF in the mixture lies 20 meV per atom below a measured form, which is in space group Fm-3m (COD 9008598).", "No lower state came from starting with parallel or opposed spins.", "The band gap is indirect, from the zone-boundary point k = (0.5, 0.5, −0.5) to Γ. The least direct gap lies at a point near k = (0.08, 0, 0.18). Here k is in the reciprocal axes of the conventional cell."]}, "run_times": {"relaxation_and_ground_state": ["The learned potential PET-MAD, first guess at the structure, which DFT may not use (12 atoms): 15 s on 4 vCPUs (AMD EPYC).", "r²SCAN single point, 7 runs (12 atoms): from 9 s (72 k-points) to 27 s (256 k-points) on 4 vCPUs (AMD EPYC), summing to 2.1 min.", "r²SCAN relaxation (12 atoms, 5×5×5 k-mesh, 7 steps): 11 s on 16 vCPUs (AMD EPYC).", "r²SCAN single point with band energies (12 atoms, 120 k-points, bands at 220 k-points): 19 s on 16 vCPUs (AMD EPYC).", "r²SCAN single point with band energies, 2 runs (12 atoms, 120 k-points): 15 s (bands at 11 k-points) and 19 s (bands at 38 k-points) on 4 vCPUs (AMD EPYC).", "r²SCAN+SOC single point with band energies (12 atoms, 72 k-points, bands at 13 k-points): 13 s on 16 vCPUs (AMD EPYC).", "Together these used 23 vCPU-minutes."]}}